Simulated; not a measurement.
{"formula": "C4H14Br2N2", "space_group": "P2_1/c", "property": "band gap", "method": {"name": "HSE06, without phonons or spin–orbit coupling, but for the values that name the coupling", "program": "dft", "known_error": "In our tests on crystals of molecules or rare-gas atoms, HSE06's gap was 2 to 4.6 eV narrower than our G₀W₀'s and 3.8 narrower than one measured band gap, though 0.3 above one edge of absorption."}, "notes": ["Coordinates of k are in the reciprocal axes of the conventional cell."], "structure": {"cell": {"a": 4.578, "b": 8.494, "c": 11.191, "beta": 93.37}, "sites": [["C", "4e", 0.0775, 0.2021, 0.0713], ["C", "4e", 0.0983, 0.5599, 0.4717], ["H", "4e", -0.0072, 0.5798, 0.8499], ["H", "4e", 0.1848, 0.2582, -0.0023], ["H", "4e", 0.2042, 0.5065, 0.3963], ["H", "4e", 0.2206, 0.7227, 0.8061], ["H", "4e", 0.2419, 0.1701, 0.1419], ["H", "4e", 0.2711, 0.5977, 0.5374], ["H", "4e", 0.268, 0.6384, 0.9424], ["N", "4e", 0.1152, 0.6772, 0.8778], ["Br", "4e", 0.3866, 0.603, 0.1598]], "relaxed_in": "r²SCAN+rVV10", "starting_structure": "a measured one from the Crystallography Open Database"}, "values": {"band_gap_eV": 6.13, "gap_type": "indirect", "valence_top_at": "zone-boundary point k = (0.5, 0, 0)", "conduction_bottom_at": "Γ", "least_direct_gap_eV": 6.23, "least_direct_gap_at": "Γ", "band_gap_with_spin_orbit_eV": 6.07}, "ground_state": {"method": "r²SCAN+rVV10", "program": "dft", "energy_above_hull_meV_per_atom": 60, "band_gap_eV": 5.32, "magnetic_order": "none"}, "notes_on_the_results": {"notes": ["The gap with spin–orbit coupling is HSE06's, less the 0.06 eV that the coupling takes from the gap in r²SCAN on this structure."]}, "run_times": {"this_property": ["HSE06 single point with band energies (44 atoms, 16 k-points, bands at 5 k-points): 19 s on 16 vCPUs (AMD EPYC).", "r²SCAN single point (44 atoms, 24 k-points): 11 s on 4 vCPUs (AMD EPYC).", "r²SCAN single point (44 atoms, 96 k-points): 9 s on 16 vCPUs (AMD EPYC).", "r²SCAN single point with band energies, 3 runs (44 atoms, 24 k-points): from 4 s (bands at 19 k-points) to 8 s (bands at 63 k-points) on 16 vCPUs, summing to 18 s.", "r²SCAN+SOC single point with band energies (44 atoms, 24 k-points, with a search for the band edges over many further k-points): 18 s on 16 vCPUs (AMD EPYC).", "Together these used 18 vCPU-minutes.", "Of these, the runs added for a study of the band edges with spin–orbit coupling (methods run: r²SCAN, r²SCAN+SOC) used 13 vCPU-minutes.", "A calculation may also rest on runs that weren't added for it."]}}